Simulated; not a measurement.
{"property": "adsorption energy", "adsorbate": "SiBr4", "adsorbate_name": "silicon tetrabromide", "adsorbate_formula": "Br4Si", "surface": "bare anatase TiO₂(101)", "series": ["Adsorption of the compounds SiX4 on bare anatase TiO₂(101), changing the ligands", "Adsorption of SiBr4 on bare oxides, changing the oxide"], "definition": "The energy of the slab with one adsorbate, less those of the relaxed clean slab and the free adsorbate, so that a negative one means binding. It has no zero-point, thermal or spin–orbit term.", "method": "Plane-wave PAW DFT in our DFT code, with a dipole correction and Gaussian smearing of 0.01 eV, extrapolated to none. r²SCAN+rVV10 relaxed the slabs at a cutoff of 570 eV with the Γ point. rev-vdW-DF2, RPBE-D3, HSE06-D3 and ωB97M-V are self-consistent single points on those structures, at 510 eV (570 for ωB97M-V). D3 is the dftd3 library's, with zero damping for RPBE and Becke–Johnson damping for HSE06. VASP 6.6.1 repeated the main single points at 600 eV, from two starts of the spins and with a free moment. The free adsorbate is in a box, at Γ. Our DFT code's cutoffs are the middle of a smooth edge, and its single points have its search for lower electronic states. The slab's runs have no spin, and that with the adsorbate was tested for a magnetic state.", "slab": "The slab was cut from the bulk crystal, with 4 corrugated layers, of which the lowest is held. Its back is bare and relaxed. Its cell has 96 O and 48 Ti, and one adsorbate on one side, which is 0.86 per nm².", "search": "The learned potential PET-MAD with D3 and another learned potential proposed poses from 208 starts and 48 further moves. DFT took a few steps in 9 trials, and went on to relax 5. The search was for the whole molecule, and didn't look for its reactions, whose products may lie much lower. Starts were put in contact, so a barrier may lie between the gas and a structure here.", "known_errors": "Against 25 measured energies of small molecules on bare MgO, TiO₂ and ZnO, r²SCAN+rVV10 passed our check. It missed them by 0.12 eV on average (20% of their mean), always binding too strongly, and changes between like cases by 0.08 eV (23%). The other methods' errors in the energies were 9% in rev-vdW-DF2, 17% in RPBE-D3, 24% in HSE06-D3 and 19% in ωB97M-V. None of those adsorbates had Br or Si, so this case counts as unchecked. In 76 adsorptions of molecules on silicon and, less often, its oxide and nitride, mostly weak ones, the mean differences from our values corrected to CCSD(T) were 8% (0.05 eV) for r²SCAN+rVV10, 10% for rev-vdW-DF2, 12% for ωB97M-V, 15% for RPBE-D3 and 17% for HSE06-D3. In 70 random cases, two searches that were at least as thorough as this one differed by over 0.05 eV in five (by up to 1.2 eV, or about 50%), and in a sixth only one of them found a minimum with the molecule whole. So a lower structure is missed in a few per cent or more. In 25 cases, 1.3 to 2 times the area moved the energy by 0.02 eV on average (1%), and 0.19 at most. In 27 cases on nine crystalline faces, a slab half as thick again moved it by 0.01 eV on average (1%) and 0.08 at most, but on rutile TiO₂(110) the thickness moved it by up to 0.3 eV (12%).", "adsorption_energy_eV": {"r²SCAN+rVV10": -1.13, "rev-vdW-DF2": -0.84, "RPBE-D3": -0.63, "HSE06-D3": -1.44, "ωB97M-V": -1.11, "r²SCAN+rVV10 in VASP": -1.09}, "agreement": "The 5 functionals agree on the sign. They span 0.81 eV, or 72% of r²SCAN+rVV10's value.", "lower_product_from_another_start": {"about": "So in r²SCAN+rVV10 the whole adsorbate is at best metastable. The barrier to this wasn't calculated and may be high, and other products may lie lower.", "binding": "It is split into Br3Si (bonded to the surface's O and Ti) and Br (bonded to the surface's Ti). Within the adsorbate 1 Br–Si bond opened.", "energy_from_the_same_zero_eV": {"r²SCAN+rVV10": -1.66, "rev-vdW-DF2": -1.31, "RPBE-D3": -1.2, "HSE06-D3": -1.95, "ωB97M-V": -1.7}}, "log10_of_the_desorption_rate_per_s": {"about": "Only an estimate, which takes the binding energy for the barrier. Its prefactor of 1e16 per second is assumed, and could be off by two or three powers of ten. Each 0.1 eV of error in the energy is about another, and r²SCAN+rVV10 mostly binds too strongly, so the true rate is probably higher, and may lie outside the range. A reaction may come first.", "150 °C": {"r²SCAN+rVV10": 3, "range_over_the_functionals": [-1, 8]}, "300 °C": {"r²SCAN+rVV10": 6, "range_over_the_functionals": [3, 10]}}, "in_r²SCAN+rVV10": {"geometry": {"about": "A bond here is a distance within 0.4 Å of the sum of two covalent radii, or 0.3 Å with H.", "binding": "3 of its Br are each bonded to 1 Ti of the surface; its Si is bonded to 1 O of the surface.", "bonds_to_the_surface": {"adsorbate Br (which had bonds to 1 Si) to surface Ti (which had bonds to 5 O)": {"ang": [2.62, 2.86, 2.95], "bond_index_ICOBI": [0.47, 0.25, 0.21]}, "adsorbate Si (which had bonds to 4 Br) to surface O (which had bonds to 2 Ti)": {"ang": [1.67], "bond_index_ICOBI": [0.71]}}, "height_of_its_lowest_Br_over_the_outermost_O_ang": 1.71, "its_most_changed_bonds_free_and_adsorbed_ang": {"Br–Si": [[2.194, 2.533], [2.194, 2.327], [2.194, 2.302], [2.194, 2.287]]}, "largest_move_in_the_slab_but_for_H_ang": {"O": 0.33}, "shortest_distance_to_its_periodic_images_ang": 6.52}, "parts_of_the_energy_eV": {"straining_the_slab": 1.53, "straining_the_adsorbate": 2.5, "joining_the_two_in_those_shapes": -5.16}, "rVV10's_term_within_the_whole_eV": -0.59, "bader_charges_e": {"net_on_the_adsorbate's_atoms": 0.25, "at_its_closest_bonds_before_and_after": {"adsorbate Si (which had bonds to 4 Br)": [2.72, 2.72], "surface O (which had bonds to 2 Ti)": [-1.04, -1.47], "adsorbate Br (which had bonds to 1 Si)": [-0.68, -0.55], "surface Ti (which had bonds to 5 O)": [2.29, 2.31]}}, "dipole_of_the_free_adsorbate_debye": 0.01, "shift_of_the_vacuum_level_on_adsorption_eV": 0.54, "vibrations": {"about": "Harmonic and unscaled. The slab is fixed but for atoms bonded to the adsorbate (unless 6.5 or more times as heavy as their partner), so some modes are partly the slab's. The zero-point change is with all of it fixed. The adsorbed list has only modes with over 12% of their kinetic energy on the adsorbate, so it may lack the Br–Ti and Si–O stretching against the surface, in which mostly the slab's lighter atom moves. Modes against the surface are rough, and those under 100 cm⁻¹ aren't listed.", "free_per_cm": [489, 486, 486, 244, 134, 134, 134], "adsorbed_per_cm": [802, 501, 441, 421, 414, 393, 345, 282, 271, 189, 169, 150, 130, 127, 104], "change_of_zero_point_energy_on_adsorption_eV": 0.02}, "other_relaxed_structures": [{"binding": "2 of its Br are each bonded to 1 Ti of the surface.", "closest_bonds": ["adsorbate Br (which had bonds to 1 Si) to surface Ti (which had bonds to 5 O), 3.13 Å", "adsorbate Br (which had bonds to 1 Si) to surface Ti (which had bonds to 5 O), 3.13 Å"], "energy_from_the_same_zero_eV": -0.77}], "structure": {"about": "In Å, from the slab's nearest atom, with z along the outward normal.", "cell_ang": [[11.325, 0.0, 0.0], [0.0, 10.247, 0.0], [0.0, 0.0, 34.0]], "adsorbate": ["Si -0.02 0.37 1.63", "Br 1.79 1.84 1.61", "Br -0.10 -2.16 1.73", "Br 0.07 0.22 3.91", "Br -1.85 1.75 1.65"], "nearest_atoms_of_the_slab": ["O 0.00 0.00 0.00", "Ti -0.04 -1.94 -0.87", "Ti 1.87 3.25 -0.87", "Ti -1.94 3.25 -0.88", "O -1.95 -2.33 -0.83", "O 1.88 -2.33 -0.81", "O -0.04 2.80 -0.87", "O 3.76 2.76 -0.77", "O -3.83 2.75 -0.76", "O 1.86 1.35 -1.63", "O -1.93 1.33 -1.61", "O -3.81 -0.25 -0.15", "O 3.74 -0.24 -0.15", "Ti -0.03 1.03 -1.70", "O 1.86 4.90 -0.08", "O -0.04 -3.75 -1.48", "O -1.92 4.90 -0.08", "Ti 3.74 0.93 -1.57", "Ti -3.81 0.92 -1.57"]}}, "orbital_levels_from_the_vacuum_eV": {"about": "A thin slab's edges differ from a thick crystal's, and may be those of either face. An empty level within 1.2 eV of the vacuum is left out.", "r²SCAN+rVV10": {"clean_slab_over_the_whole_zone": {"highest_filled": -7.73, "lowest_empty": -4.96}, "free_adsorbate": {"highest_filled": -7.7, "lowest_empty": -2.33}, "clean_slab_on_the_mesh": {"highest_filled": -7.85, "lowest_empty": -4.96}, "with_the_adsorbate_on_the_mesh": {"highest_filled": -7.35, "lowest_empty": -5.5, "shares_of_those_on_the_adsorbate": [0.93, 0.0]}}, "HSE06": {"clean_slab_over_the_whole_zone": {"highest_filled": -8.46, "lowest_empty": -4.55}, "free_adsorbate": {"highest_filled": -8.27, "lowest_empty": -2.16}, "clean_slab_on_the_mesh": {"highest_filled": -8.58, "lowest_empty": -4.55}, "with_the_adsorbate_on_the_mesh": {"highest_filled": -7.88, "lowest_empty": -5.1, "shares_of_those_on_the_adsorbate": [0.94, 0.0]}}}, "runs_below": "They are those on the slab with its adsorbate, and any that ran out of memory. The references' had like inputs, and are left out with their warnings. The first steps were stopped after six on purpose, which our DFT code can call a failure.", "run_times": ["relaxations with a learned potential, and not DFT (149 atoms): 27 s on one shared H100.", "search for poses with the learned potential PET-MAD-S 1.6.0 and D3 (149 atoms): 1,456 s on 16 vCPUs (AMD EPYC).", "r²SCAN+rVV10 first steps from several poses in our DFT code, 3 runs (149 atoms): 167 to 816 s each on 8 vCPUs (AMD EPYC, Intel Xeon).", "r²SCAN+rVV10 relaxation in our DFT code, 3 runs (149 atoms): 91 to 217 s each on 8 vCPUs (Intel Xeon).", "r²SCAN+rVV10 forces at displaced structures, for vibrations, in our DFT code (149 atoms): 4,028 s on 8 vCPUs (Intel Xeon).", "r²SCAN+rVV10 single point in our DFT code, 3 runs (149 atoms): 231 to 530 s each on 8 vCPUs (AMD EPYC, Intel Xeon).", "rev-vdW-DF2 and RPBE single points in our DFT code, 2 runs (149 atoms): 111 to 160 s each on 8 vCPUs (Intel Xeon).", "HSE06 single point in our DFT code, 2 runs (149 atoms): 558 to 1,355 s each on 8 vCPUs (AMD EPYC, Intel Xeon).", "run in our DFT code that needed more memory, 2 runs: 1,668 to 1,902 s each on 8 vCPUs (Intel Xeon).", "ωB97M-V single point in our DFT code, 2 runs (149 atoms): 1,150 to 1,371 s each on 16 vCPUs (AMD EPYC, Intel Xeon)."]}